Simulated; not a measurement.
{"formula": "As4S3", "space_group": "Pnma", "property": "the elastic constants, and the bulk, shear and Young's moduli", "method": {"name": "small strains, starting from the crystal as relaxed in revPBE+D3", "program": "our DFT code", "run_in": "revPBE+D3", "as_run": ["Our DFT code strained the relaxed crystal, in revPBE+D3."], "in_general": "The cell is strained slightly along each independent direction, its atoms are relaxed, and the elastic constants are read from the stresses, in the ground state's own method and magnetic order. The moduli are Hill's means for a dense polycrystal at 0 K. They say how a perfect crystal gives at first, and nothing of when it yields or breaks. Our DFT code, VASP or ABINIT gives the forces and stresses, and our own scripts fit the constants to them. Outside our DFT code they also relax the atoms, and they correct VASP's stress for its cutoff.", "caveats": ["The moduli of chains, molecules or separate atoms can depend strongly on how dispersion forces are treated. In our tests on seven such crystals, rVV10 multiplied r²SCAN's bulk modulus by 1.0 to 2.1, most in a noble gas and least in those with hydrogen bonds.", "Another known form has the same space group, so a measurement may be of that."]}, "notes": ["Our DFT code strained the relaxed crystal, in revPBE+D3.", "The moduli of chains, molecules or separate atoms can depend strongly on how dispersion forces are treated. In our tests on seven such crystals, rVV10 multiplied r²SCAN's bulk modulus by 1.0 to 2.1, most in a noble gas and least in those with hydrogen bonds."], "values": {"bulk_modulus_in_GPa": 17, "shear_modulus_in_GPa": 12, "Young's_modulus_in_GPa": 29}, "structure": {"cell": {"a": 8.663, "b": 7.525, "c": 9.85}, "sites": [["As", "4c", 0.0452, 0.25, 0.0781], ["As", "4c", 0.1572, 0.25, 0.5631], ["As", "8d", 0.135, 0.5825, 0.7691], ["S", "4c", 0.4131, 0.25, 0.6172], ["S", "8d", 0.1676, 0.023, 0.4099]], "relaxed_in": "revPBE+D3", "starting_structure": "a measured one from the Crystallography Open Database"}, "notes_on_the_results": {"notes": ["Elastic constants in GPa (atoms relaxed under strains of about 1%, x along a and y in the plane of a and b): C₁₁ = 31.7, C₁₂ = 10.4, C₁₃ = 9.6, C₂₂ = 24.2, C₂₃ = 14.4, C₃₃ = 28.8, C₄₄ = 15.7, C₅₅ = 19.3, C₆₆ = 13.4.", "A polycrystal, by Hill's mean: bulk modulus 17.0 GPa, shear modulus 12.0 GPa, Young's modulus 29.2 GPa, Poisson's ratio 0.21."]}, "run_times": {"this_calculation": ["Our DFT code, revPBE+D3 relaxation in a fixed cell for the elastic constants, 7 runs (28 atoms, 36 k-points): from 8 s (1 step) to 80 s (6 steps) on 16 vCPUs, summing to 4.0 min."]}}